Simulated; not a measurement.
{"formula": "Ag4MgF6", "space_group": "P4/mnc", "property": "refractive index and optical absorption", "method": {"name": "r²SCAN by independent particles, moved to HSE06's gap, without excitons, local fields, phonons or spin–orbit coupling", "program": "dft", "known_error": "In our tests on 54 crystals with direct gaps over 1.2 eV, it missed the refractive index measured below the gap by 3% on average, while Abbe numbers were about a quarter too high, and absorption near the edge was often only half the measured."}, "notes": ["The onsets share the error of HSE06's gap. In our tests on 80 compounds of Cu or Ag, HSE06 missed the measured gap by 0.35 eV on average, and was usually too narrow.", "The remaining notes are on the crystal's structure and ground state.", "r²SCAN puts Cu's and Ag's filled d levels too high, so such a compound's gap is typically 1 to 2 eV too narrow, and can close."], "caution": "Some of these results are doubtful; see the notes after them.", "structure": {"cell": {"a": 6.533, "c": 7.156}, "sites": [["Ag", "8g", 0.1512, 0.6512, 0.25], ["Mg", "2a", 0, 0, 0], ["F", "4e", 0, 0, 0.2719], ["F", "8h", 0.0978, 0.2887, 0]], "relaxed_in": "r²SCAN", "starting_structure": "a calculated one from the Alexandria database"}, "values": {"refractive_index_at_long_wavelengths": 1.73, "electronic_permittivity": 2.98, "refractive_index_at_589_nm": 1.76, "refractive_index_at_589_nm_by_polarisation": {"across c": 1.77, "along c": 1.74}, "birefringence_at_long_wavelengths": 0.028, "birefringence_at_589_nm": 0.03, "abbe_number": null, "onset_of_direct_absorption_at_1_per_μm_eV": 3.69, "onset_above_band_gap_eV": 1.04, "onset_of_direct_absorption_at_10_per_μm_eV": 5.03, "direct_absorption_at_589_nm_per_μm": 0, "efficiency_of_an_ideal_solar_cell_0.5_μm_thick_by_direct_absorption_percent": 1.1}, "ground_state": {"method": "r²SCAN", "program": "dft", "energy_above_hull_meV_per_atom": 75, "magnetic_order": "none"}, "notes_on_the_results": {"notes": ["Every transition is moved up by 1.40 eV, which makes the least direct gap 2.66 eV, as in HSE06. That is also its band gap.", "The transition across r²SCAN's least direct gap, at Γ, is forbidden or nearly so: its Kane energy 2|p|²/m is under 0.01 eV. The first transition at that point whose mean Kane energy is 1 eV or more lies 2.67 eV higher.", "Direct absorption that is under 1 per μm, but can still matter in a thick piece, begins at the least direct gap of 2.66 eV.", "The polarisations' onsets lie close together: their spread, from where one reaches 1 per μm to where all do, is 0.04 eV.", "Up to 10 eV, the mean ε₂, smoothed by 0.1 eV, has a peak of 1.8 at 5.9 eV.", "The mean index rises by 0.0266 from 656 to 486 nm, for an Abbe number of 28.6, which doesn't count, since the crystal absorbs at or near those wavelengths.", "Sunlight (AM1.5G) offers 4.4 mA/cm² above the band gap of 2.66 eV, of which a film 500 nm thick on a mirror, with no reflection at its front, absorbs 0.5. With only the radiative loss of a perfect absorber with that gap, a film's efficiency would be 1.1%. That is as uncertain as the absorption near the edge.", "The shift exceeds the gap that it corrects, so the strength of the absorption near the edge is uncertain.", "Spin–orbit coupling, which is left out, narrows the band gap by 0.07 eV, and may move the onsets by as much."]}, "run_times": {"this_property": ["HSE06 single point with band energies (22 atoms, 54 k-points, bands at 4 k-points): 38 s on 16 vCPUs (AMD EPYC).", "r²SCAN single point with independent-particle optics (22 atoms, 54 k-points, 194 bands, k·p interpolation between the k-points): 87 s on 4 vCPUs (AMD EPYC).", "r²SCAN single point with independent-particle optics (22 atoms, 54 k-points, 1 k-point for the optics, 29 empty bands): 19 s on 4 vCPUs (AMD EPYC).", "Together these used 17 vCPU-minutes."]}}